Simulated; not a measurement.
{"formula": "ScTaIr2Sb2", "space_group": "Pmn2_1", "property": "Bader charges", "method": {"name": "r²SCAN, with Bader's analysis of the density", "program": "our DFT code", "known_error": "In our tests on over 100 crystals, our DFT code's and VASP's mean charges of an element differed by 0.01 e in the median, and by about 0.3 e at most, in perchlorates, where our DFT code's match a calculation with all the electrons."}, "notes": ["Sites are numbered by element in the order of the structure's list, and are given only where an element's atoms differ by 0.05 e or more.", "A Bader charge is not an oxidation state: in a salt it's usually smaller, and in an alloy it also counts how the atoms share the space.", "Our own script averages the atoms' charges, and gives any maximum of the density on a bond between two like atoms of a non-metal or metalloid to those atoms.", "The values leave out spin–orbit coupling.", "The remaining notes are on the crystal's structure and ground state.", "With spin–orbit coupling a gap in r²SCAN is usually too narrow, so it needn't be nearer the real one than the gap without."], "caution": "The crystal's structure or ground state is in some doubt; see the notes after the results.", "structure": {"cell": {"a": 4.419, "b": 8.841, "c": 6.244}, "sites": [["Sc", "2a", 0, 0.1243, 0], ["Ta", "2a", 0, 0.623, 0.013], ["Ir", "2a", 0, 0.3865, 0.2726], ["Ir", "2a", 0, 0.8612, 0.2415], ["Sb", "2a", 0, 0.12, 0.4972], ["Sb", "2a", 0, 0.6315, 0.5181]], "relaxed_in": "r²SCAN", "starting_structure": "a calculated one from the Open Quantum Materials Database"}, "values": {"mean_charges_e": {"Sc": 1.61, "Ta": 1.55, "Ir": -1.65, "Sb": 0.07}, "charges_of_unlike_sites_e": {"Sb1": 0.0, "Sb2": 0.14}, "mean_basin_volumes_Å3": {"Sc": 11.0, "Ta": 15.0, "Ir": 24.6, "Sb": 23.4}}, "ground_state": {"method": "r²SCAN", "program": "our DFT code", "energy_above_hull_meV_per_atom": 0, "magnetic_order": "none"}, "notes_on_the_results": {"notes": ["The remaining notes are on the crystal's structure and ground state.", "Without spin–orbit coupling, a narrow gap in r²SCAN of a compound of Sb, Te, Hg or Tl can be too wide as well as too narrow."]}, "run_times": {"this_property": ["Our DFT code, r²SCAN single point with Bader charges (12 atoms, 144 k-points): 54 s on 4 vCPUs (AMD EPYC)."]}}